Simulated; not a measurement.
{"formula": "CaAu4Ge", "space_group": "Pmma", "property": "electric field gradients and quadrupole couplings", "method": {"name": "r²SCAN", "program": "dft", "known_error": "These runs use's own PAW data, which differ from the ground state's."}, "notes": ["The gradients are for atoms at rest. Vzz is the tensor's principal value of largest size. A coupling is the size of eQVzz/h, for the isotope's tabulated quadrupole moment Q (Stone, IAEA, INDC(NDS)-0833, 2021). A site's number counts its element's sites in the structure's order.", "Spin–orbit coupling is left out, which can move the gradients at and beside Au. In our tests it moved some heavy elements' by next to nothing, and Bi's in Bi₂Se₃ by over half."], "caution": "Some of these results are doubtful; see the notes after them.", "values": {"sites": {"Ca": {"Vzz_1e21_V_per_m2": -1.29, "asymmetry": 0.58, "isotope": "43Ca", "quadrupole_coupling_size_MHz": 1.28, "highest_NQR_line_MHz": 0.264}, "Au1": {"Vzz_1e21_V_per_m2": -12.5, "asymmetry": 0.28, "Vzz_axis": "at 14° to its shortest bond (to Ge)", "isotope": "197Au", "quadrupole_coupling_size_MHz": 166, "highest_NQR_line_MHz": 84.0}, "Au2": {"Vzz_1e21_V_per_m2": 8.59, "asymmetry": 0.96, "Vzz_axis": "along c", "isotope": "197Au", "quadrupole_coupling_size_MHz": 114, "highest_NQR_line_MHz": 64.9}, "Au3": {"Vzz_1e21_V_per_m2": 12.6, "asymmetry": 0.64, "Vzz_axis": "along b", "isotope": "197Au", "quadrupole_coupling_size_MHz": 166, "highest_NQR_line_MHz": 88.5}, "Ge": {"Vzz_1e21_V_per_m2": 9.82, "asymmetry": 0.01, "isotope": "73Ge", "quadrupole_coupling_size_MHz": 46.6, "highest_NQR_line_MHz": 7.76}}}, "structure": {"cell": {"a": 7.547, "b": 4.003, "c": 7.95}, "sites": [["Ca", "2e", 0.25, 0, 0.4017], ["Au", "2a", 0, 0, 0], ["Au", "2f", 0.25, 0.5, 0.1158], ["Au", "4j", 0.0567, 0.5, 0.6671], ["Ge", "2e", 0.25, 0, 0.7908]], "relaxed_in": "r²SCAN", "starting_structure": "a calculated one from the Alexandria database"}, "ground_state": {"method": "r²SCAN", "program": "dft", "energy_above_hull_meV_per_atom": 79, "magnetic_order": "none"}, "notes_on_the_results": {"notes": ["By Löwdin's projections in the DFT code, Au1's d orbitals hold 9.67 electrons, and dxy + dx²−y² − (dxz + dyz)/2 − dz² is +0.14, with z along the axis of Vzz; Au2's d orbitals hold 9.75 electrons, and dxy + dx²−y² − (dxz + dyz)/2 − dz² is 0.00, with z along the axis of Vzz; Au3's d orbitals hold 9.68 electrons, and dxy + dx²−y² − (dxz + dyz)/2 − dz² is +0.02, with z along the axis of Vzz. These counts move charge from anions to cations, so they compare only between sites with like neighbours, and to about 0.03 electron. A positive imbalance makes Vzz more positive, but uneven p orbitals, which aren't counted, often outweigh it.", "The gradient at Au1, Au2 and Au3 is less sure than the known error says. Those of linear gold(I) were 11 to 38% too small, and those of square-planar gold(III) up to 1.9 mm/s off, most of all where the measured one is near zero.", "At Ca and Ge, a coarser mesh of k-points may change the gradient by up to a quarter, or by 0.04 × 10²¹ V/m² where it is small.", "Where the asymmetry is near 1, Vzz's sign and axis say little."]}, "run_times": {"this_property": ["r²SCAN single point with electric field gradients (12 atoms, 792 k-points): 85 s on 4 vCPUs (Intel Xeon).", "r²SCAN single point with electric field gradients on a coarser k-mesh as a check (12 atoms, 360 k-points): 69 s on 4 vCPUs (Intel Xeon).", "r²SCAN single point (12 atoms, 400 k-points): 27 s on 16 vCPUs (Intel Xeon).", "Together these used 17 vCPU-minutes."]}}